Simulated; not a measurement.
{"material": "amorphous SiO₂/largely crystalline HfO₂ with an oxide layer of 75% Ba and 25% Ge", "family": "dipole layers between amorphous silica and largely crystalline hafnia", "design": {"dopant": "Ba", "codopant": "Ge", "share": 25}, "added_cations_1e14_per_cm2": {"Ba": 5.44, "Ge": 1.81}, "method": "Learned potentials made this structure. NEP89 quenched the two films, and PET-MAD relaxed them, and then, with every mass set to 25 u, melted the middle of the stack at 5000 K, held it at 3200 K for 4.5 ps, cooled it to 1400 K in 9 ps and then to 100 K, and relaxed it. r²SCAN at 500 eV (PAW, Γ point, dipole correction) then relaxed it for up to 12 steps, towards 0.12 eV/Å. Atoms tagged 0 stayed where the potentials put them, and those tagged 2 moved as one body. The undoped stacks' and crystalline oxides' values were calculated beforehand in the DFT code, with the same PAW files. A threshold shift is the vacuum step of a blank, which is the same stack with a layer of HfO₂, less this stack's.", "check_against_measurements": "This method missed its check: for six elements, differences between mean shifts were 0.32 V off, where 0.25 was allowed and predicting no change gives 0.44. That supports a large change's direction, and not its size. The other quantities are unchecked. No measured shift was compared for Ba. No measured shift was compared for Ge.", "limits": "There is no silicon channel, gate metal or fixed charge, and the layer was put at the interface by hand. The potentials have no explicit long-range electrostatics. PET-MAD's energies favour large dipoles more than r²SCAN's do, so it probably exaggerates differences between layers. The slab's free faces can set its gap. The melt's height is fixed by an assumed volume for each oxide, which the added thickness mostly repeats.", "note": "This is one small glass. Its step scatters from glass to glass by 0.6 to 1.2 V, depending on the layer, so only the mean of many is a prediction. A state's shares are as the DFT code divides it among the atoms, and another division would give other shares.", "zero_of_the_shifts": "The blank only adds HfO₂ to HfO₂, which should shift nothing, yet its vacuum step lies 0.26 ± 0.05 V from that of the stack with no layer, for an unknown cause. So the zero of these shifts is unsure by about that much, and those from the blank were mostly more negative than the measured ones.", "threshold_shift_of_all_cells_V": {"mean": -1.152, "standard_error": 0.093, "cells": 126, "mean_from_the_stack_with_no_layer": -0.889}, "r2SCAN": {"vacuum_step_hafnia_less_silica_eV": 0.31, "slab_gap_eV": 3.59, "highest_filled_state_shares": {"Si": 0.0, "O": 0.96, "Hf": 0.04, "Ba": 0.0, "Ge": 0.0}, "lowest_empty_state_shares": {"Si": 0.15, "O": 0.66, "Hf": 0.01, "Ba": 0.14, "Ge": 0.04}, "threshold_shift_V": -1.729, "largest_force_left_eV_per_angstrom": 0.039, "dopants": {"Ba": {"effective_coordination_number": 5.05, "oxygen_bond_angstrom": 2.683, "share_of_its_oxygens_on_Si": 0.29, "share_of_its_oxygens_on_Hf": 0.62}, "Ge": {"effective_coordination_number": 3.91, "oxygen_bond_angstrom": 1.762, "share_of_its_oxygens_on_Si": 0.0, "share_of_its_oxygens_on_Hf": 0.71}}, "Si_O_Si_bridges": 46, "oxygens_on_one_Si": 4, "O_O_bonds": 0}, "structure_from_the_learned_potentials": {"cell_angstrom": [10.5, 10.5, 30.0], "elements": "Si O O Si Si Si Si O O Si Si O Si O O O O O O Si O O Si O O O O Si O Si O Si O O O O O O Si O O O Si O Si O Si Si O Si O Si Si O O Si O O O O O O O Si O Si O O O O O O O O O Hf Hf Hf O O O Hf O Hf O Hf O Hf Hf Hf O O O Hf O O Hf Hf O O Hf Hf O O O Hf O O Hf O O Hf O O O O O Hf Hf O O Hf O O Hf O O Hf Hf O O O O O O O O O O O Hf O O O Ba O O O Ba Ge Ba Ba O O O O Ba Ge O O Ba O", "tags": "000110000011010101110110011001011111011101001111100011011110010010101010121212222212222122112112112121211122111211212122112212222111211211211122111111111111111111", "positions_angstrom": [[0.76, 0.581, 6.099], [4.452, 4.374, 8.264], [8.65, 3.185, 6.988], [3.209, 3.438, 12.394], [10.043, 4.549, 10.708], [4.683, 7.5, 6.798], [5.706, 1.906, 6.191], [0.191, 9.733, 6.805], [2.17, 0.05, 5.446], [8.631, 1.666, 6.398], [6.13, 6.803, 10.747], [4.556, 7.258, 10.532], [9.533, 9.768, 7.948], [8.344, 1.887, 12.866], [4.379, 6.017, 6.185], [0.386, 3.336, 11.471], [1.183, 1.844, 7.024], [0.994, 0.248, 11.499], [8.649, 4.411, 11.561], [7.837, 0.321, 12.69], [5.341, 3.475, 5.926], [5.992, 0.055, 9.665], [5.901, 3.987, 12.221], [3.704, 10.429, 7.701], [3.813, 7.754, 8.154], [2.531, 10.121, 13.679], [0.27, 5.958, 10.982], [9.352, 4.511, 7.591], [2.787, 3.875, 6.288], [0.611, 3.221, 13.103], [4.206, 8.718, 5.808], [8.448, 3.478, 12.879], [10.263, 9.871, 9.38], [5.968, 5.267, 11.279], [8.055, 9.929, 13.973], [9.763, 3.831, 13.83], [7.197, 1.58, 5.648], [6.224, 0.354, 12.228], [3.216, 4.326, 9.348], [6.654, 7.753, 11.886], [8.646, 0.603, 7.641], [3.433, 3.989, 10.902], [1.56, 3.396, 7.235], [2.054, 3.38, 8.78], [3.259, 7.25, 9.557], [2.001, 4.029, 13.341], [1.148, 7.293, 11.47], [1.879, 0.728, 12.769], [2.032, 8.028, 10.258], [7.62, 7.162, 7.947], [9.89, 1.242, 5.405], [4.726, 0.668, 8.731], [5.624, 1.116, 10.905], [3.02, 1.838, 12.362], [8.622, 8.436, 7.944], [10.237, 9.863, 10.982], [7.058, 6.787, 9.42], [4.136, 1.348, 10.112], [4.567, 3.878, 13.149], [9.582, 4.357, 9.188], [0.354, 4.46, 6.956], [10.398, 8.374, 11.648], [4.675, 0.869, 5.471], [4.265, 4.461, 6.64], [8.764, 10.352, 11.435], [3.661, 10.243, 6.076], [2.608, 5.804, 9.329], [8.454, 5.859, 7.362], [2.046, 7.053, 12.728], [5.608, 1.663, 7.808], [6.064, 2.67, 11.257], [6.298, 7.531, 7.06], [7.237, 3.486, 18.941], [6.504, 1.584, 24.592], [7.482, 8.597, 20.767], [5.066, 1.582, 23.067], [6.115, 1.589, 18.927], [10.321, 5.078, 23.062], [6.178, 10.331, 22.78], [8.949, 5.077, 24.531], [3.652, 6.838, 22.587], [10.316, 1.582, 23.064], [0.155, 1.515, 17.096], [5.063, 8.584, 23.072], [3.65, 10.336, 22.584], [7.651, 10.331, 24.164], [8.91, 3.322, 22.579], [3.338, 6.84, 20.463], [7.654, 6.83, 24.165], [7.654, 3.327, 24.162], [2.272, 8.645, 20.651], [9.798, 6.858, 18.879], [3.693, 8.588, 24.544], [0.778, 5.034, 19.279], [7.5, 5.097, 20.829], [8.904, 6.832, 22.58], [3.405, 10.411, 20.387], [8.576, 10.35, 20.503], [1.252, 8.583, 24.592], [9.905, 3.407, 18.99], [2.401, 6.832, 24.169], [8.576, 3.335, 20.514], [6.187, 3.331, 22.771], [2.227, 1.601, 20.494], [9.908, 10.264, 19.014], [3.404, 3.28, 20.414], [0.938, 3.33, 22.772], [6.51, 5.078, 24.592], [0.633, 1.614, 19.052], [4.716, 10.374, 18.865], [1.849, 6.82, 18.934], [2.403, 3.33, 24.166], [4.787, 5.07, 20.932], [4.768, 8.558, 20.876], [0.93, 6.832, 22.778], [6.128, 5.314, 17.071], [0.928, 10.333, 22.778], [8.547, 6.855, 20.543], [2.399, 10.333, 24.168], [8.945, 8.582, 24.535], [7.475, 1.596, 20.548], [6.016, 8.592, 19.214], [3.694, 1.583, 24.541], [3.659, 3.329, 22.583], [6.05, 5.118, 19.305], [6.179, 6.833, 22.781], [1.257, 5.08, 24.592], [10.315, 8.583, 23.064], [5.07, 5.08, 23.068], [7.149, 6.832, 19.052], [6.32, 8.391, 17.119], [10.055, 8.508, 20.917], [8.9, 10.333, 22.578], [2.277, 5.039, 20.68], [4.751, 1.616, 20.872], [6.505, 8.581, 24.595], [10.049, 5.148, 20.914], [7.217, 10.236, 18.937], [1.252, 1.586, 24.593], [10.003, 1.596, 20.88], [0.785, 8.644, 19.271], [1.962, 3.429, 18.732], [3.698, 5.081, 24.537], [8.944, 1.577, 24.537], [4.328, 8.169, 13.236], [0.314, 8.391, 16.97], [0.429, 5.339, 17.04], [8.525, 6.72, 16.156], [1.811, 10.482, 16.172], [10.032, 6.832, 17.098], [8.327, 10.189, 16.626], [8.552, 3.491, 16.709], [7.046, 4.056, 13.418], [0.81, 1.698, 13.626], [1.926, 10.309, 18.749], [4.579, 6.724, 18.892], [8.46, 7.346, 13.422], [6.626, 6.849, 16.366], [6.114, 6.968, 14.724], [6.802, 1.644, 17.096], [3.457, 4.91, 16.95], [4.678, 3.417, 18.812]]}, "structure_after_r2SCAN": {"cell_angstrom": [10.5, 10.5, 30.0], "elements": "Si O O Si Si Si Si O O Si Si O Si O O O O O O Si O O Si O O O O Si O Si O Si O O O O O O Si O O O Si O Si O Si Si O Si O Si Si O O Si O O O O O O O Si O Si O O O O O O O O O Hf Hf Hf O O O Hf O Hf O Hf O Hf Hf Hf O O O Hf O O Hf Hf O O Hf Hf O O O Hf O O Hf O O Hf O O O O O Hf Hf O O Hf O O Hf O O Hf Hf O O O O O O O O O O O Hf O O O Ba O O O Ba Ge Ba Ba O O O O Ba Ge O O Ba O", "tags": "000110000011010101110110011001011111011101001111100011011110010010101010121212222212222122112112112121211122111211212122112212222111211211211122111111111111111111", "positions_angstrom": [[0.76, 0.581, 6.099], [4.452, 4.374, 8.264], [8.65, 3.185, 6.988], [3.179, 3.43, 12.394], [10.008, 4.598, 10.707], [4.683, 7.5, 6.798], [5.706, 1.906, 6.191], [0.191, 9.733, 6.805], [2.17, 0.05, 5.446], [8.631, 1.666, 6.398], [6.114, 6.844, 10.751], [4.537, 7.295, 10.524], [9.533, 9.768, 7.948], [8.307, 1.968, 12.863], [4.379, 6.017, 6.185], [0.356, 3.4, 11.465], [1.183, 1.844, 7.024], [0.932, 0.291, 11.516], [8.606, 4.462, 11.536], [7.804, 0.406, 12.697], [5.341, 3.475, 5.926], [5.994, 0.07, 9.659], [5.877, 4.016, 12.191], [3.704, 10.429, 7.701], [3.813, 7.754, 8.154], [2.342, 10.175, 13.78], [0.227, 6.012, 10.932], [9.352, 4.511, 7.591], [2.787, 3.875, 6.288], [0.568, 3.307, 13.096], [4.206, 8.718, 5.808], [8.422, 3.557, 12.876], [10.232, 9.895, 9.388], [5.922, 5.309, 11.27], [7.992, 10.038, 13.998], [9.731, 3.944, 13.806], [7.197, 1.58, 5.648], [6.191, 0.424, 12.225], [3.211, 4.332, 9.35], [6.643, 7.814, 11.861], [8.646, 0.603, 7.641], [3.413, 3.982, 10.897], [1.56, 3.396, 7.235], [2.054, 3.38, 8.78], [3.239, 7.261, 9.56], [1.985, 4.065, 13.326], [1.086, 7.333, 11.464], [1.774, 0.776, 12.816], [2.005, 8.04, 10.249], [7.62, 7.162, 7.947], [9.89, 1.242, 5.405], [4.726, 0.668, 8.731], [5.634, 1.163, 10.882], [2.952, 1.834, 12.372], [8.622, 8.436, 7.944], [10.184, 9.901, 10.996], [7.039, 6.795, 9.411], [4.13, 1.358, 10.104], [4.56, 3.827, 13.113], [9.582, 4.357, 9.188], [0.354, 4.46, 6.956], [10.341, 8.412, 11.646], [4.675, 0.869, 5.471], [4.265, 4.461, 6.64], [8.721, 10.419, 11.441], [3.661, 10.243, 6.076], [2.604, 5.81, 9.317], [8.454, 5.859, 7.362], [1.979, 7.079, 12.72], [5.608, 1.663, 7.808], [6.076, 2.719, 11.193], [6.298, 7.531, 7.06], [6.619, 3.851, 18.954], [5.832, 1.957, 24.621], [6.815, 8.95, 20.787], [4.394, 1.956, 23.095], [5.493, 1.945, 18.941], [9.65, 5.451, 23.091], [5.506, 10.705, 22.808], [8.277, 5.45, 24.559], [2.98, 7.211, 22.616], [9.644, 1.956, 23.092], [-0.386, 1.856, 17.098], [4.392, 8.957, 23.101], [2.978, 10.709, 22.613], [6.979, 10.704, 24.193], [8.238, 3.696, 22.608], [2.705, 7.21, 20.499], [6.982, 7.204, 24.193], [6.983, 3.701, 24.191], [1.619, 9.016, 20.706], [9.194, 7.217, 18.928], [3.021, 8.961, 24.573], [0.15, 5.387, 19.347], [6.844, 5.465, 20.847], [8.232, 7.206, 22.608], [2.774, 10.777, 20.414], [7.935, 10.704, 20.528], [0.58, 8.956, 24.62], [9.284, 3.761, 19.008], [1.729, 7.206, 24.198], [7.942, 3.696, 20.537], [5.515, 3.704, 22.8], [1.583, 1.964, 20.516], [9.282, 10.63, 19.032], [2.772, 3.644, 20.444], [0.266, 3.704, 22.8], [5.838, 5.452, 24.621], [0.015, 1.969, 19.071], [4.087, 10.743, 18.872], [1.232, 7.182, 18.974], [1.731, 3.704, 24.194], [4.138, 5.448, 20.945], [4.116, 8.93, 20.878], [0.258, 7.206, 22.807], [5.513, 5.667, 17.076], [0.256, 10.707, 22.807], [7.896, 7.22, 20.573], [1.727, 10.707, 24.197], [8.273, 8.956, 24.563], [6.831, 1.955, 20.557], [5.378, 8.949, 19.224], [3.022, 1.956, 24.569], [2.988, 3.702, 22.612], [5.424, 5.478, 19.328], [5.507, 7.207, 22.81], [0.586, 5.453, 24.62], [9.643, 8.956, 23.093], [4.398, 5.453, 23.096], [6.535, 7.195, 19.04], [5.672, 8.722, 17.089], [9.389, 8.887, 20.939], [8.229, 10.706, 22.606], [1.629, 5.405, 20.733], [4.102, 1.982, 20.89], [5.833, 8.955, 24.623], [9.386, 5.504, 20.941], [6.592, 10.579, 18.95], [0.58, 1.959, 24.622], [9.349, 1.961, 20.896], [0.161, 9.016, 19.328], [1.348, 3.803, 18.776], [3.026, 5.455, 24.565], [8.272, 1.951, 24.566], [4.214, 8.387, 13.15], [-0.258, 8.749, 17.006], [-0.13, 5.687, 17.076], [7.984, 7.04, 16.257], [1.32, 10.769, 16.223], [9.494, 7.182, 17.173], [7.775, 10.52, 16.688], [7.937, 3.849, 16.748], [7.01, 4.129, 13.4], [0.719, 1.785, 13.632], [1.314, 10.66, 18.783], [3.946, 7.088, 18.908], [8.285, 7.47, 13.592], [6.098, 7.176, 16.402], [5.82, 7.234, 14.691], [6.215, 1.983, 17.118], [2.783, 5.358, 17.063], [4.056, 3.786, 18.836]]}, "run_times": ["melt and quench of 2 cells with the learned potential PET-MAD, 64 runs (162 atoms): 2,371 to 5,927 s each on 4 vCPUs (AMD EPYC, Intel Xeon).", "r²SCAN relaxation, 126 runs (162 atoms): 121 to 983 s each on 16 vCPUs (AMD EPYC, Intel Xeon).", "HSE06 single point, 4 runs (162 atoms): 377 to 1,024 s each on 16 vCPUs (AMD EPYC, Intel Xeon).", "r²SCAN relaxation (162 atoms): 635 s on 16 vCPUs (AMD EPYC)."]}